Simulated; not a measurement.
{"step": "SiH2OC(CH3)(CHC(CH3)(O))* → acac* + SiH2*", "abbreviations": {"acac": "acetylacetonate, C5H7O2"}, "face": "NiSi(111)", "about": "Part of a network of reactions for the thermal atomic layer deposition of NiSi on itself. The slab was cut from the crystal at rev-vdW-DF2's lattice (a = 5.156, b = 3.364, c = 5.600 Å), and is 8.2 Å thick, with its lowest 57% of atoms held and Ni and Si outermost. In rev-vdW-DF2 it had the lowest surface energy, by only 1 to 3%, of 39 endings of 9 low-index faces that aren't polar, each in its smallest cell, at chemical potentials midway between those of the film's equilibria with its two neighbouring solids. In rev-vdW-DF2's tests of this slab with Cl, CO and an adatom, a finer k-mesh than the energies' moved an energy of adsorption by up to 0.01 eV (0.8%), a wider cell (where the site was the same) by 0.009 eV (0.7%), and more held layers by 0.03 eV (2.3%), where the percentages are of those energies' mean size.", "method": "Plane-wave PAW DFT in our DFT code. rev-vdW-DF2 made the structures and vibrations, from starts that learned potentials proposed, and r²SCAN+rVV10, optB88-vdW and RPBE are single points on those structures. optB88-vdW is close kin to rev-vdW-DF2, so their agreement shows little, and RPBE has no dispersion, so it binds large fragments too weakly. A star marks what is adsorbed. Each fragment is alone in its cell on a clean face, where a film that grows is crowded and rough. Energies are electronic, with no zero-point energy unless they say so. The slab is Ni42Si48, with its lowest 51 atoms held, in a cell of 1.16 nm² by 25 Å, with a dipole correction. Its k-mesh is 2×2 shifted for structures and 3×3 shifted for energies, which are extrapolated from a Gaussian smearing of 0.2 eV. Each energy had a search for lower electronic states. rev-vdW-DF2's also tested for a magnet, and the other methods have spin only where it found one. Wavenumbers are with the slab held still, so by the reduced mass the stretch of a bond to one of its atoms is too low, by up to about half where that atom is much the lighter. Reactants and products are each at their lowest found, and apart, from runs that aren't among those timed here. Atoms count as bonded within 1.22 times the sum of their covalent radii plus 0.1 Å, and hollows of different stacking aren't told apart.", "search": "The learned potential PET-MAD began 18 scans and 40 guesses with the bonds half made, and refined the lowest, which it also tried at 24 other places. Another learned potential climbed from 32 copies of the lowest tops. DFT tried 4 of the lowest paths, and a lower one may exist. Moves between sites and conformers are taken to be faster than the step. One calculator jumped between all these structures, which is the likely cause of any warning on its trajectory's energy.", "known_errors": ["Against 15 barriers of small molecules on Ru, Rh, Ir and NiAl, derived from measurements (three are those of functionals that match molecular beams, one of them RPBE), the mean absolute error was 0.41 eV (46% of the mean size) in rev-vdW-DF2, 0.50 (55%) in r²SCAN+rVV10, 0.35 (39%) in optB88-vdW and 0.16 (18%) in RPBE. On average rev-vdW-DF2 put the 7 from the gas 0.56 eV (77%) too low, the 5 splittings on the surface 0.29 eV (31%) too low and the 3 recombinations 0.28 eV (22%) too high. In rev-vdW-DF2, 29 differences between them of over 0.2 eV (0.87 on average) were 58% off, and 86% had the right sign. So rev-vdW-DF2 missed our pass mark (0.2 eV and 25%, with differences under 50% off and 85% right in sign). RPBE met it. Trends between faces are barely tested. No measured case had a halogen, a precursor or a large ligand, or was on Mo or a silicide.", "A random 162 steps were searched again on PET-MAD alone, about three times as hard and from another seed. In rev-vdW-DF2 its top was over 0.1 eV lower (about 14% of a typical barrier) in 24, and that much higher in 11. Only 10 of the lower ones were converged saddles that lead to the products, and those were at most 0.5 eV lower.", "As a test of the program alone, VASP made r²SCAN+rVV10 single points on the same structures for 1099 steps of smaller fragments without spin. Its barriers differed from our DFT code's by a mean 0.004 eV (0.6% of their mean size), and by at most 0.03."], "outcome": "The top is a saddle that was converged on DFT's forces, with a negative curvature along its mode. DFT relaxations from its two sides gave the structures before and after it. Those could stop at 0.05 eV/Å, so either may be a shelf and no true minimum.", "top_above_the_reactants_eV": {"rev-vdW-DF2": 0.98, "r²SCAN+rVV10": 1.1, "optB88-vdW": 0.9, "RPBE": 0.71, "range": "0.39 eV, 42% of their mean size (0.20 eV without RPBE)"}, "reaction_energy_eV": {"rev-vdW-DF2": -0.07, "r²SCAN+rVV10": -0.06, "optB88-vdW": -0.11, "RPBE": -0.46, "range": "0.40 eV, 229% of their mean size (0.05 eV without RPBE)", "signs": "agree"}, "rates": {"about": "By transition-state theory, at kT/h over the highest in free energy of the top and the two sides, with no tunnelling, diffusion or count of equivalent paths. Where two fragments meet, a constant is per site, and is to be multiplied by both coverages. The adsorbate's atoms vibrate harmonically on a rigid slab, with imaginary modes and those under 50 cm⁻¹ raised to that, which understates the entropy of what is loosely bound.", "°C": [200, 300, 400], "forward": {"rev-vdW-DF2_zero_point_change_to_the_top_eV": -0.03, "rev-vdW-DF2_prefactor_over_the_top_at_300_°C_per_s": "5.0e+13", "log10_rate_constant_per_s": {"rev-vdW-DF2": [3.5, 5.3, 6.7], "r²SCAN+rVV10": [2.2, 4.3, 5.8], "optB88-vdW": [4.3, 6.0, 7.2], "RPBE": [6.3, 7.7, 8.7], "range": [4.1, 3.4, 2.9], "range_without_RPBE": [2.1, 1.7, 1.4]}}, "backward": {"rev-vdW-DF2_zero_point_change_to_the_top_eV": -0.01, "rev-vdW-DF2_prefactor_over_the_top_at_300_°C_per_s": "6.2e+12", "log10_rate_constant_per_s": {"rev-vdW-DF2": [1.7, 3.6, 5.0], "r²SCAN+rVV10": [0.5, 2.7, 4.2], "optB88-vdW": [2.0, 3.9, 5.3], "RPBE": [0.4, 2.5, 4.1], "range": [1.6, 1.4, 1.2], "range_without_RPBE": [1.5, 1.2, 1.1]}}}, "in_rev-vdW-DF2": {"apart": {"SiH2OC(CH3)(CHC(CH3)(O))*": "C to 1 Si (×3); O to 1 Ni and 1 Si; Si to 1 Ni", "acac*": "O to 1 Si (×2); C to 1 Si", "SiH2*": "Si to 2 Si"}, "along_the_path": {"before": {"eV_against_the_top_on_the_structures_mesh": -0.34, "parting_O14–Si15_Å": 1.84, "bonded": "C to 1 Si; O to 1 Si (×2); Si to 1 Ni and 1 Si"}, "top": {"eV_against_the_top_on_the_structures_mesh": 0.0, "parting_O14–Si15_Å": 2.28, "bonded": "C to 1 Si; O to 1 Si (×2); Si to 1 Ni and 1 Si"}, "after": {"eV_against_the_top_on_the_structures_mesh": -0.63, "parting_O14–Si15_Å": 3.53, "bonded": "C to 1 Si; O to 1 Si (×2); Si to 1 Ni and 2 Si; H to 1 Si"}}, "at_the_top": {"bonds_to_the_slab_Å": {"C5–Si(s)": [2.02], "O6–Si(s)": [1.68], "O14–Si(s)": [1.74], "Si15–Ni(s)": [2.19], "Si15–Si(s)": [2.72]}, "own_bonds_Å": {"C1–C5": 1.53, "C5–O6": 1.44, "C5–C7": 1.49, "C7–C9": 1.34, "C9–C10": 1.49, "C9–O14": 1.4, "O14–Si15": 2.28, "Si15–H16": 1.5, "Si15–H17": 1.5}, "bader_charge_e": -1.65, "bader_charges_e": {"C1": 0.03, "C5": -0.03, "O6": -1.32, "C7": -0.02, "C9": 0.43, "C10": 0.04, "O14": -1.37, "Si15": 1.75}, "work_function_eV": {"clean": 4.92, "with_it": 4.33}, "d_band_centre_of_the_bonded_atoms_when_clean_eV": -2.02, "largest_move_of_a_slab_atom_Å": 0.31, "wavenumbers_cm-1": "192i 67 96 118 142 153 184 210 231 248 270 307 326 354 392 430 475 486 495 569 601 646 675 813 841 874 910 938 1003 1015 1024 1046 1138 1150 1294 1342 1364 1413 1417 1424 1428 1641 2100 2136 2919 2927 2969 2996 3027 3037 3064", "structure_Å": "C1 0.00 0.00 2.47; H2 -0.76 0.78 2.60; H3 0.35 -0.33 3.47; H4 -0.46 -0.86 1.97; C5 1.20 0.52 1.68; O6 2.07 -0.59 1.42; C7 1.83 1.63 2.46; H8 1.13 2.16 3.11; C9 3.10 2.06 2.51; C10 3.64 3.12 3.41; H11 2.86 3.53 4.06; H12 4.46 2.72 4.03; H13 4.07 3.95 2.81; O14 4.07 1.53 1.66; Si15 5.37 -0.35 1.66; H16 6.59 0.38 2.15; H17 4.65 -0.94 2.83; Si(s) 0.66 1.23 -0.13; Si(s) 2.53 -1.03 -0.14; Si(s) 4.04 1.80 -0.06; Si(s) 6.05 -2.32 -0.09; Ni(s) 4.73 -0.47 -0.44"}}, "run_times": ["a search for a fragment's poses with the learned potential PET-MAD (107 atoms): 1,219 s on 16 vCPUs (AMD EPYC).", "a search for a step's saddles with the learned potential PET-MAD (107 atoms): 1,761 s on 16 vCPUs (AMD EPYC).", "rev-vdW-DF2 search for a saddle and its ends in our DFT code, with the learned potential PET-MAD choosing the steps, 2 runs (107 atoms): 487 to 2,798 s each on 16 vCPUs (AMD EPYC).", "rev-vdW-DF2 relaxation of a slab in our DFT code (90 atoms): 40 s on 16 vCPUs (AMD EPYC).", "rev-vdW-DF2 single point on a slab in our DFT code, with a search for lower electronic states, 3 runs (90 to 107 atoms): 27 to 274 s each on 16 vCPUs (AMD EPYC).", "r²SCAN+rVV10 single point on a slab in our DFT code, with a search for lower electronic states, 2 runs (90 to 107 atoms): 126 to 258 s each on 16 vCPUs (AMD EPYC).", "optB88-vdW single point on a slab in our DFT code, with a search for lower electronic states, 2 runs (90 to 107 atoms): 44 to 66 s each on 16 vCPUs (AMD EPYC).", "RPBE single point on a slab in our DFT code, with a search for lower electronic states, 2 runs (90 to 107 atoms): 29 to 56 s each on 16 vCPUs (AMD EPYC, Intel Xeon).", "searches for saddles and their ends with a learned potential, and not DFT (107 atoms): 11 s on one shared H100.", "rev-vdW-DF2 force constants of an adsorbate by finite differences in our DFT code, 3 runs (107 atoms): 373 to 901 s each on 16 vCPUs (AMD EPYC)."]}